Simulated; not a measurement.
{"formula": "C21H14BrClN2", "space_group": "P-1", "property": "spin–orbit splittings at the band edges", "method": {"name": "r²SCAN with spin–orbit coupling", "program": "dft", "known_error": "In our tests on 11 semiconductors with no atom heavier than tellurium, r²SCAN's split-off energies were typically 5% under the measured ones (in Carrier and Wei, arXiv:cond-mat/0403409), while its gaps are usually too narrow, and its spin splittings have had only one test against measurement (Sakano et al., arXiv:1205.3005)."}, "notes": ["The bands, and so the gap, were made self-consistent with spin–orbit coupling, with no atom moved.", "The crystal has an inversion, which with time reversal keeps every level twofold, so no band's spins are split.", "Coordinates of k are in the reciprocal axes of the conventional cell.", "The remaining notes are on the crystal's structure and ground state.", "In a crystal of molecules, the gap in r²SCAN+rVV10 was typically 35 to 45% narrower than by G₀W₀ in our tests."], "values": {"r²SCAN_gap_without_the_coupling_eV": 3.31, "r²SCAN_gap_with_the_coupling_eV": 3.31, "valence_top_at": "zone-boundary point k = (0, 0.5, 0)", "conduction_bottom_at": "near k = (0.42, −0.25, 0.5)", "valence_spin_splitting_meV": 0, "valence_spin_splitting_coefficient_α_eV_Å": 0, "conduction_spin_splitting_meV": 0, "conduction_spin_splitting_coefficient_α_eV_Å": 0}, "structure": {"cell": {"a": 5.809, "b": 8.802, "c": 16.182, "alpha": 85.43, "beta": 85.9, "gamma": 87.03}, "sites": [["C", "2i", 0.0049, 0.2645, 0.3325], ["C", "2i", 0.026, 0.6347, 0.2248], ["C", "2i", 0.0442, 0.0752, 0.851], ["C", "2i", 0.0648, 0.6368, 0.7327], ["C", "2i", 0.1664, 0.8447, 0.1353], ["C", "2i", 0.1757, 0.3395, 0.3689], ["C", "2i", 0.1865, 0.2877, 0.762], ["C", "2i", 0.19, 0.6022, 0.8778], ["C", "2i", 0.2029, 0.6991, 0.1734], ["C", "2i", 0.2205, 0.142, 0.8], ["C", "2i", 0.2253, 0.6608, 0.7952], ["C", "2i", 0.2276, 0.1691, 0.4968], ["C", "2i", 0.3092, 0.2844, 0.4392], ["C", "2i", 0.3352, 0.6365, 0.9375], ["C", "2i", 0.3536, 0.1161, 0.5635], ["C", "2i", 0.352, 0.7053, 0.4825], ["C", "2i", 0.413, 0.7529, 0.7735], ["C", "2i", 0.4392, 0.2132, 0.1676], ["C", "2i", 0.4362, 0.8213, 0.4272], ["C", "2i", 0.4813, 0.2709, 0.0858], ["C", "2i", 0.4795, 0.6538, 0.5493], ["H", "2i", 0.0509, 0.8496, 0.6519], ["H", "2i", 0.0446, 0.5322, 0.8965], ["H", "2i", 0.0719, 0.9614, 0.8807], ["H", "2i", 0.0626, 0.1214, 0.4896], ["H", "2i", 0.1906, 0.6555, 0.4728], ["H", "2i", 0.3028, 0.8957, 0.0947], ["H", "2i", 0.3031, 0.5937, 1.0017], ["H", "2i", 0.322, 0.3402, 0.7215], ["H", "2i", 0.2911, 0.0265, 0.6079], ["H", "2i", 0.2942, 0.1422, 0.1853], ["H", "2i", 0.3671, 0.636, 0.1644], ["H", "2i", 0.3851, 0.0808, 0.7896], ["H", "2i", 0.4154, 0.564, 0.5932], ["H", "2i", 0.4448, 0.7981, 0.7097], ["N", "2i", 0.0638, 0.4891, 0.2677], ["N", "2i", 0.2101, 0.4768, 0.3294], ["Br", "2i", 0.2896, 0.2184, 0.0029], ["Cl", "2i", 0.2735, 0.8916, 0.3454]], "relaxed_in": "r²SCAN+rVV10", "starting_structure": "a measured one from the Crystallography Open Database"}, "ground_state": {"method": "r²SCAN+rVV10", "program": "dft", "energy_above_hull_meV_per_atom": 283, "magnetic_order": "none"}, "notes_on_the_results": {"notes": ["Without the coupling, neither edge is a threefold level that lies clear of the other bands, so no split-off energy is given.", "The remaining notes are on the crystal's structure and ground state.", "Its volume ends 7% smaller than in the measured structure from which it began. The calculation leaves out thermal and zero-point expansion."]}, "run_times": {"this_property": ["r²SCAN single point, 2 runs (78 atoms): 12 s (12 k-points) and 40 s (56 k-points) on 16 vCPUs (Intel Xeon).", "r²SCAN single point with band energies, 3 runs (78 atoms, 12 k-points): from 26 s (bands at 30 k-points) to 74 s (bands at 59 k-points) on 16 vCPUs (Intel Xeon), summing to 2.3 min.", "r²SCAN+SOC single point with band energies (78 atoms, 12 k-points, with a search for the band edges over many further k-points): 37 s on 16 vCPUs (Intel Xeon).", "Together these used 61 vCPU-minutes."]}}